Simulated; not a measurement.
{"formula": "LaSc2Mg", "space_group": "P4mm", "property": "relaxed structure and formation energy", "method": {"name": "r²SCAN", "program": "dft", "known_error": "On alloys and other crystals with few anions or none in our tests, it missed measured formation enthalpies by 0.05 eV per atom and volumes by 1.5% on average. Its competing phases and elements may have used any of our builds. Put on one zero, their energies agreed within 0.13 meV per atom in nine of ten, but about one magnetic run in fifty ended in another state."}, "notes": ["A learned potential took the relaxation's first steps, and DFT finished it. No distortion of lower symmetry was looked for, except any that an order of spins or orbitals brings, so the crystal may be unstable against one.", "The hull is built from a list of measured and predicted phases of these elements, in the same method. Most of those were relaxed by a learned potential and then loosely by DFT, which in a few left the potential's cell as it was.", "In our tests the cohesive energies of 22 transition metals missed by 0.4 eV per atom on average, and a compound carries its elements' errors in proportion.", "The states at the Fermi level are averaged over about 0.1 eV.", "A label such as Sc1 counts that element's sites, in the structure's order.", "The formation energy is relative to double hcp La, hcp Sc (ferromagnetic in r²SCAN, unlike the real metal; the moments lower that metal by about 40 meV per Sc atom) and hcp Mg.", "Our list of phases has no other structure of this formula, so none was compared.", "r²SCAN can give a metal moments that are too large, or that the real one lacks, and can choose the wrong order."], "caution": "Some of these results are doubtful; see the notes after them.", "values": {"formation_energy_eV_per_atom": 0.01, "energy_above_hull_meV_per_atom": 72, "cohesive_energy_eV_per_atom": 3.41, "band_gap_eV": 0.0, "states_at_fermi_level_per_eV_per_atom": 0.85, "unenhanced_sommerfeld_coefficient_mJ_per_K2_per_mol_of_atoms": 2.0, "density_g_per_cm3": 3.79, "volume_Å3_per_atom": 27.74, "magnetic_order": "ferromagnetic", "kind_of_order_is_decided_in_this_method": false, "net_moment_μB_per_formula_unit": 1.53, "dimensions_of_bonding": 3, "is_polar": true, "nearest_neighbours_Å": {"Sc–Mg": 3.2, "Sc–Sc": 3.22, "La–La": 3.44}, "neighbours": {"La": "4 La at 3.44 Å, 4 Mg at 3.51 Å and 4 Sc at 3.60 Å [cuboctahedron]", "Sc1": "4 Mg at 3.20 Å and 8 Sc (4 at 3.22 and 4 at 3.44 Å) [cuboctahedron]", "Sc2": "8 Sc (4 at 3.22 and 4 at 3.44 Å) and 4 La at 3.60 Å [cuboctahedron]", "Mg": "4 Sc at 3.20 Å, 4 Mg at 3.44 Å and 4 La at 3.51 Å [cuboctahedron]"}, "lowest_mixture_of_other_formulas": [{"formula": "LaMg", "space_group": "Pm-3m", "share_of_atoms": 0.5, "formation_energy_eV_per_atom": -0.125, "structure_is_from": "the Materials Project"}, {"formula": "Sc", "share_of_atoms": 0.5}], "energy_above_that_mixture_meV_per_atom": 72}, "structure": {"cell": {"a": 3.439, "c": 9.383}, "sites": [["La", "1a", 0, 0, 0], ["Sc", "1a", 0, 0, 0.4919], ["Sc", "1b", 0.5, 0.5, 0.717], ["Mg", "1b", 0.5, 0.5, 0.2702]], "relaxed_in": "r²SCAN", "before_relaxation": {"source": "a calculated one from the Alexandria database", "space_group": "P4mm", "cell": {"a": 3.392, "c": 9.473}, "sites": [["La", "1a", 0, 0, 0], ["Sc", "1a", 0, 0, 0.4928], ["Sc", "1b", 0.5, 0.5, 0.7216], ["Mg", "1b", 0.5, 0.5, 0.2692]]}}, "notes_on_the_results": {"notes": ["The magnetic order is undecided, since the lowest states are too close to rank with confidence."]}, "run_times": {"relaxation_and_ground_state": ["The learned potential PET-MAD, first guess at the structure, which DFT may not use (4 atoms): 12 s on 4 vCPUs (AMD EPYC).", "r²SCAN single point, 11 runs: from 6 s (4 atoms, 294 k-points, light settings) to 43 s (8 atoms, 144 k-points, spin-polarised, light settings) on 4 vCPUs (AMD EPYC), summing to 3.4 min.", "r²SCAN single point, 3 runs (spin-polarised): from 14 s (16 atoms, 72 k-points, light settings) to 40 s (8 atoms, 968 k-points) on 16 vCPUs (AMD EPYC), summing to 73 s.", "r²SCAN relaxation (4 atoms, 384 k-points, spin-polarised, 6 steps): 32 s on 4 vCPUs (AMD EPYC).", "r²SCAN relaxation, 3 runs (spin-polarised): from 20 s (4 atoms, 1,960 k-points, 3 steps) to 25 s (4 atoms, 1,936 k-points, 3 steps) on 16 vCPUs (AMD EPYC), summing to 69 s.", "r²SCAN single point (4 atoms, 294 k-points, spin-polarised, light settings): 37 s on 4 vCPUs (AMD EPYC).", "r²SCAN single point with band energies (4 atoms, 1,936 k-points, bands at 205 k-points, spin-polarised): 14 s on 16 vCPUs (AMD EPYC).", "Together these used 60 vCPU-minutes."]}}